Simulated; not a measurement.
{"formula": "NaBrO3", "space_group": "P2_13", "property": "the elastic constants, and the bulk, shear and Young's moduli", "method": {"name": "small strains, starting from the crystal as relaxed in rVV10", "program": "VASP 6.6.1", "run_in": "rVV10", "as_run": ["VASP strained the relaxed crystal, in rVV10."], "in_general": "The cell is strained slightly along each independent direction, its atoms are relaxed, and the elastic constants are read from the stresses, in the ground state's own method and magnetic order. The moduli are Hill's means for a dense polycrystal at 0 K. They say how a perfect crystal gives at first, and nothing of when it yields or breaks. Our DFT code, VASP or ABINIT gives the forces and stresses, and our own scripts fit the constants to them. Outside our DFT code they also relax the atoms, and they correct VASP's stress for its cutoff."}, "notes": ["VASP strained the relaxed crystal, in rVV10."], "structure": {"cell": {"a": 6.686}, "sites": [["Na", "4a", 0.0773, 0.0773, 0.0773], ["Br", "4a", 0.4035, 0.4035, 0.4035], ["O", "12b", 0.0097, 0.2185, 0.3986]], "relaxed_in": "rVV10", "starting_structure": "a measured one from the Crystallography Open Database"}, "values": {"bulk_modulus_in_GPa": 35, "shear_modulus_in_GPa": 20, "Young's_modulus_in_GPa": 50}, "notes_on_the_results": {"notes": ["Elastic constants in GPa (atoms relaxed under strains of about 1%): C₁₁ = 66.5, C₁₂ = 19.7, C₄₄ = 17.4.", "A polycrystal, by Hill's mean: bulk modulus 35.3 GPa, shear modulus 19.6 GPa, Young's modulus 49.6 GPa, Poisson's ratio 0.27."]}, "run_times": {"this_calculation": ["The learned potential PET-OMat, finite-difference Hessian to precondition DFT's relaxation, 3 runs (20 atoms): 9 to 10 s each on 4 vCPUs (AMD EPYC), summing to 29 s.", "VASP, rVV10 relaxation in a fixed cell for the elastic constants, 3 runs (20 atoms, 54 k-points): from 2.3 min (2 steps) to 3.6 min (4 steps) on 32 vCPUs (AMD EPYC), summing to 8.7 min.", "Together these used 4.7 vCPU-hours."]}}